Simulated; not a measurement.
{"formula": "Li3Sc3USe8", "space_group": "R-3m", "property": "magnetic ground state among collinear orders", "method": {"name": "r²SCAN", "program": "dft", "known_error": "On compounds of Ce, Yb and the actinides in our tests, it told rightly whether a magnet has a net moment or is an antiferromagnet in 29 of 41, and gave moments to 30 of 43 that have no magnetic order. Its competing phases and elements may have used any of our builds. Put on one zero, their energies agreed within 0.13 meV per atom in nine of ten, but about one magnetic run in fifty ended in another state."}, "notes": ["The moments are spins alone, and a site's is that within a sphere whose radius is about 0.4 of its atom's shortest bond.", "A label such as Se2 counts that element's sites, in the structure's order.", "The values with spin–orbit coupling rest on a further run, with no atom moved and the spins started along c. All the others leave it out. A small change in an actinide's spin doesn't show that the coupling matters little.", "A partly filled 5f shell has several states in r²SCAN, and a calculation can end in one that is up to 0.1 eV per atom above the lowest, with another gap and another ranking of the magnetic orders.", "The moments on uranium are the spins alone, without the orbital moment, which opposes the spin and is usually as large or larger. The real moments on uranium, and their order, may be quite different, or they may vanish.", "r²SCAN puts the filled 5f levels of uranium too high and the empty ones too low, so the real gap may be much wider than r²SCAN's."], "caution": "Some of these results are doubtful; see the notes after them.", "values": {"magnetic_order": "antiferromagnetic", "kind_of_order_is_decided_in_this_method": false, "net_moment_μB_per_formula_unit": 0.0, "site_moments_μB": {"U": [1.93, -1.93], "Se2": [0.03, -0.03]}, "with_spin_orbit": {"sizes_of_spin_moments_μB": {"U": 1.79}}, "without_it_on_the_same_k_points": {"sizes_of_spin_moments_μB": {"U": 1.93}}, "list_of_orders_from_another_structure_or_filling": [{"order": "the ground state's order (spins opposed in none of the U–U pairs at 7.84 Å and all at 7.86 Å)", "energy_meV_per_magnetic_atom": -0.8}, {"order": "parallel spins", "energy_meV_per_magnetic_atom": 0}, {"order": "spins opposed in all of the U–U pairs at 7.84 Å and all at 7.86 Å", "energy_meV_per_magnetic_atom": 2.5}, {"order": "spins opposed in all of the U–U pairs at 7.84 Å and none at 7.86 Å", "energy_meV_per_magnetic_atom": 3.2}]}, "structure": {"cell": {"a": 7.846, "c": 19.266}, "sites": [["Li", "9d", 0.5, 0, 0.5], ["Sc", "9e", 0.5, 0, 0], ["U", "3a", 0, 0, 0], ["Se", "6c", 0, 0, 0.2533], ["Se", "18h", 0.1607, 0.8393, 0.5857]], "relaxed_in": "r²SCAN", "starting_structure": "a calculated one from the Alexandria database"}, "ground_state": {"method": "r²SCAN", "program": "dft", "energy_above_hull_meV_per_atom": 29}, "notes_on_the_results": {"notes": ["By their coarse meshes of k-points, the list's energies can be several meV off.", "The runs in the list of orders had another structure, spin state or filling of the orbitals than the ground state, so their energies don't measure the coupling of its spins.", "The magnetic order is undecided, since the lowest states are too close to rank with confidence. One of them has a net moment of 2.0 μB per formula unit, and the values are for another. Spins are opposed in half of the U–U pairs at 7.85 Å and in all at 11.10 Å. The spins form alternating (001) layers, 6.4 Å apart. With its spins parallel, the net moment is 2.00 μB per formula unit, which counts the spin outside the spheres too.", "This is the lowest state found from 11 collinear starts. The list's distances and energies, per U, are from rougher runs with fewer k-points, on one structure close to the final one. With the two compared states relaxed and with the full k-points, this state lies 0.7 meV per U below parallel spins.", "Parallel spins gain 33 meV per U on leaving the crystal's symmetry, under which the electrons share a degenerate level's orbitals equally. That comes from filling some of those orbitals rather than others, together with the distortion, and mostly from the filling if the atoms hardly move. The comparison of the orders allows for it.", "Spin–orbit coupling, which the search of orders leaves out, splits an f shell's levels by itself, so the real crystal may gain nothing by distorting.", "A distortion to a lower symmetry strains the crystal by up to 0.3%, which is averaged out in the structure that is given.", "The ground state's band edges weren't searched for again with spin–orbit coupling, so its gap with that may be too wide."]}}